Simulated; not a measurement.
{"formula": "Hf6NiIr5", "space_group": "Immm", "property": "Mössbauer parameters", "of": {"nucleus": "193Ir"}, "method": {"name": "r²SCAN", "program": "dft", "known_error": "These runs use's own PAW data, which differ from the ground state's."}, "notes": ["Spin–orbit coupling is left out, which can move the gradients at and beside Hf and Ir. In our tests it moved some heavy elements' by next to nothing, and Bi's in Bi₂Se₃ by over half."], "values": {"sites": {"Ir1": {"isomer_shift_mm_per_s": 1.15, "quadrupole_splitting_mm_per_s": -1.05, "Vzz_1e21_V_per_m2": -6.72, "asymmetry": 0.24, "Vzz_axis": "along b"}, "Ir2": {"isomer_shift_mm_per_s": 1.73, "quadrupole_splitting_mm_per_s": 1.47, "Vzz_1e21_V_per_m2": 9.53, "asymmetry": 0.04, "Vzz_axis": "along b"}, "Ir3": {"isomer_shift_mm_per_s": 1.1, "quadrupole_splitting_mm_per_s": 0.6, "Vzz_1e21_V_per_m2": 3.86, "asymmetry": 0.28, "Vzz_axis": "along b"}}, "mean_isomer_shift_mm_per_s": 1.36}, "structure": {"cell": {"a": 4.514, "b": 6.683, "c": 13.652}, "sites": [["Hf", "4g", 0, 0.2393, 0], ["Hf", "8l", 0, 0.257, 0.3359], ["Ni", "2b", 0, 0.5, 0.5], ["Ir", "2c", 0.5, 0.5, 0], ["Ir", "4i", 0, 0, 0.1787], ["Ir", "4j", 0.5, 0, 0.3408]], "relaxed_in": "r²SCAN", "starting_structure": "a calculated one from the Alexandria database"}, "ground_state": {"method": "r²SCAN", "program": "dft", "energy_above_hull_meV_per_atom": 81, "magnetic_order": "none"}, "notes_on_the_results": {"notes": ["The parameters are for atoms at rest. Velocities are for the γ ray of 73 keV. The splitting has the sign of eQVzz, for the ground level's tabulated quadrupole moment Q of +751 mb (Stone, IAEA, INDC(NDS)-0833, 2021). A site's number counts its element's sites in the structure's order.", "By Löwdin's projections in the DFT code, Ir1's d orbitals hold 7.96 electrons, and dxy + dx²−y² − (dxz + dyz)/2 − dz² is −0.05, with z along the axis of Vzz; Ir2's d orbitals hold 7.99 electrons, and dxy + dx²−y² − (dxz + dyz)/2 − dz² is −0.03, with z along the axis of Vzz; Ir3's d orbitals hold 7.99 electrons, and dxy + dx²−y² − (dxz + dyz)/2 − dz² is −0.07, with z along the axis of Vzz. These counts move charge from anions to cations, so they compare only between sites with like neighbours, and to about 0.03 electron. A positive imbalance makes Vzz more positive, but uneven p orbitals, which aren't counted, often outweigh it.", "The isomer shift is against Ir metal, from the density at the nucleus by a straight line that is fitted to the measured shifts of 7 sites. So few sites make the known error itself unsure, and five of them are complex ions, which we calculated in salts of our own choice."]}, "run_times": {"this_property": ["r²SCAN single point with electric field gradients (12 atoms, 960 k-points): 68 s on 4 vCPUs (Intel Xeon).", "r²SCAN single point with electric field gradients on a coarser k-mesh as a check (12 atoms, 432 k-points): 87 s on 4 vCPUs (Intel Xeon).", "r²SCAN single point (12 atoms, 432 k-points): 99 s on 4 vCPUs (Intel Xeon).", "Together these used 17 vCPU-minutes."]}}